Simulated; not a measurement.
{"formula": "Ba8HfTi7O24", "space_group": "I4mm", "property": "infrared spectrum", "method": {"name": "r²SCAN, from the harmonic vibrations at Γ and the Born charges", "program": "dft", "known_error": "In our tests of r²SCAN on 200 measured infrared and Raman lines of 41 crystals, half of the frequencies were within 1.6% and nine in ten within 7%, soft ones worst, but no intensity was compared with a measurement."}, "notes": ["By symmetry, the optical modes are 14B1 + 8B2, seen in Raman spectra alone; 23A1 + 33E, seen in both Raman and infrared spectra; and 6A2, seen in neither.", "Only a few kinds of bond are examined in naming a mode's motion, so it may also stretch others.", "The lines are at their harmonic, transverse frequencies, and a negative one is imaginary. Stability away from Γ wasn't calculated. Intensities are areas, averaged over directions and for a mole of the formula as it's written. A relative one has the largest as 100, and is null where symmetry forbids the line. Brackets give the direction of the field that is absorbed. Only the main shares of the kinetic energy are given.", "The values leave out spin–orbit coupling.", "The remaining notes are on the crystal's structure and ground state.", "The gap in r²SCAN is typically 20 to 30% too narrow, by our tests."], "caution": "Some of these results are doubtful; see the notes after them.", "values": {"infrared_active_lines": 56, "strongest_line_cm-1": null, "as_calculated_for_the_unstable_structure": {"strongest_line_cm-1": null, "its_intensity_km_per_mol": null, "total_intensity_km_per_mol": 68688, "highest_polar_longitudinal_frequency_cm-1": 802, "lines": [{"frequency_cm-1": -179, "symmetry": "E (⊥ c)", "relative_intensity": 100, "raman_active": true, "kinetic_energy": "Ti 52%, O 48%", "motion": "stretches Ti–O"}, {"frequency_cm-1": -162, "symmetry": "E (⊥ c)", "relative_intensity": 2, "raman_active": true, "kinetic_energy": "Ti 69%, O 31%", "motion": "stretches Ti–O"}, {"frequency_cm-1": -144, "symmetry": "E (⊥ c)", "relative_intensity": 0, "raman_active": true, "kinetic_energy": "Ti 80%, O 20%", "motion": "stretches Ti–O"}, {"frequency_cm-1": 100, "symmetry": "E (⊥ c)", "relative_intensity": 0, "raman_active": true, "kinetic_energy": "Ba 93%"}, {"frequency_cm-1": 101, "symmetry": "B2", "relative_intensity": null, "raman_active": true, "kinetic_energy": "Ba 100%"}, {"frequency_cm-1": 101, "symmetry": "E (⊥ c)", "relative_intensity": 0, "raman_active": true, "kinetic_energy": "Ba 95%"}, {"frequency_cm-1": 104, "symmetry": "A2", "relative_intensity": null, "raman_active": false, "kinetic_energy": "Ba 100%"}, {"frequency_cm-1": 105, "symmetry": "A2", "relative_intensity": null, "raman_active": false, "kinetic_energy": "Ba 100%"}, {"frequency_cm-1": 106, "symmetry": "A1 (∥ c)", "relative_intensity": 0, "raman_active": true, "kinetic_energy": "Ba 57%, Hf 32%"}, {"frequency_cm-1": 107, "symmetry": "E (⊥ c)", "relative_intensity": 0, "raman_active": true, "kinetic_energy": "Ba 87%"}, {"frequency_cm-1": 108, "symmetry": "B2", "relative_intensity": null, "raman_active": true, "kinetic_energy": "Ba 100%"}, {"frequency_cm-1": 109, "symmetry": "E (⊥ c)", "relative_intensity": 0, "raman_active": true, "kinetic_energy": "Ba 94%"}, {"frequency_cm-1": 110, "symmetry": "B2", "relative_intensity": null, "raman_active": true, "kinetic_energy": "Ba 100%"}, {"frequency_cm-1": 116, "symmetry": "B1", "relative_intensity": null, "raman_active": true, "kinetic_energy": "Ba 81%"}, {"frequency_cm-1": 118, "symmetry": "B1", "relative_intensity": null, "raman_active": true, "kinetic_energy": "Ba 81%"}, {"frequency_cm-1": 119, "symmetry": "A1 (∥ c)", "relative_intensity": 0, "raman_active": true, "kinetic_energy": "Ba 87%"}, {"frequency_cm-1": 126, "symmetry": "B2", "relative_intensity": null, "raman_active": true, "kinetic_energy": "Ba 100%"}, {"frequency_cm-1": 131, "symmetry": "E (⊥ c)", "relative_intensity": 0, "raman_active": true, "kinetic_energy": "Ba 93%"}, {"frequency_cm-1": 137, "symmetry": "E (⊥ c)", "relative_intensity": 2, "raman_active": true, "kinetic_energy": "Hf 55%, Ba 26%"}, {"frequency_cm-1": 148, "symmetry": "A1 (∥ c)", "relative_intensity": 0, "raman_active": true, "kinetic_energy": "Ba 97%"}, {"frequency_cm-1": 157, "symmetry": "A1 (∥ c)", "relative_intensity": 2, "raman_active": true, "kinetic_energy": "Ba 53%, Hf 21%, O 16%"}, {"frequency_cm-1": 163, "symmetry": "A2", "relative_intensity": null, "raman_active": false, "kinetic_energy": "O 100%"}, {"frequency_cm-1": 173, "symmetry": "E (⊥ c)", "relative_intensity": 9, "raman_active": true, "kinetic_energy": "O 40%, Ba 32%, Ti 28%"}, {"frequency_cm-1": 173, "symmetry": "E (⊥ c)", "relative_intensity": 0, "raman_active": true, "kinetic_energy": "O 94%"}, {"frequency_cm-1": 176, "symmetry": "A1 (∥ c)", "relative_intensity": 5, "raman_active": true, "kinetic_energy": "O 30%, Ba 27%, Hf 25%"}, {"frequency_cm-1": 196, "symmetry": "B1", "relative_intensity": null, "raman_active": true, "kinetic_energy": "O 47%, Ti 37%, Ba 17%"}, {"frequency_cm-1": 196, "symmetry": "A2", "relative_intensity": null, "raman_active": false, "kinetic_energy": "O 100%"}, {"frequency_cm-1": 198, "symmetry": "E (⊥ c)", "relative_intensity": 2, "raman_active": true, "kinetic_energy": "O 72%, Ti 24%"}, {"frequency_cm-1": 204, "symmetry": "B1", "relative_intensity": null, "raman_active": true, "kinetic_energy": "O 46%, Ti 38%, Ba 16%"}, {"frequency_cm-1": 213, "symmetry": "A1 (∥ c)", "relative_intensity": 1, "raman_active": true, "kinetic_energy": "Ti 49%, O 43%"}, {"frequency_cm-1": 224, "symmetry": "A1 (∥ c)", "relative_intensity": 0, "raman_active": true, "kinetic_energy": "O 49%, Ti 43%"}, {"frequency_cm-1": 226, "symmetry": "A1 (∥ c)", "relative_intensity": 0, "raman_active": true, "kinetic_energy": "Ti 55%, O 42%"}, {"frequency_cm-1": 228, "symmetry": "E (⊥ c)", "relative_intensity": 0, "raman_active": true, "kinetic_energy": "O 89%"}, {"frequency_cm-1": 232, "symmetry": "E (⊥ c)", "relative_intensity": 0, "raman_active": true, "kinetic_energy": "O 89%"}, {"frequency_cm-1": 253, "symmetry": "E (⊥ c)", "relative_intensity": 0, "raman_active": true, "kinetic_energy": "O 85%"}, {"frequency_cm-1": 267, "symmetry": "A1 (∥ c)", "relative_intensity": 0, "raman_active": true, "kinetic_energy": "Ti 65%, O 31%"}, {"frequency_cm-1": 271, "symmetry": "E (⊥ c)", "relative_intensity": 0, "raman_active": true, "kinetic_energy": "O 72%, Ti 22%"}, {"frequency_cm-1": 278, "symmetry": "E (⊥ c)", "relative_intensity": 0, "raman_active": true, "kinetic_energy": "O 77%, Ti 19%"}, {"frequency_cm-1": 281, "symmetry": "B1", "relative_intensity": null, "raman_active": true, "kinetic_energy": "O 98%"}, {"frequency_cm-1": 287, "symmetry": "E (⊥ c)", "relative_intensity": 0, "raman_active": true, "kinetic_energy": "O 69%, Ti 29%"}, {"frequency_cm-1": 298, "symmetry": "E (⊥ c)", "relative_intensity": 1, "raman_active": true, "kinetic_energy": "O 92%"}, {"frequency_cm-1": 299, "symmetry": "E (⊥ c)", "relative_intensity": 0, "raman_active": true, "kinetic_energy": "O 95%"}, {"frequency_cm-1": 311, "symmetry": "A1 (∥ c)", "relative_intensity": 12, "raman_active": true, "kinetic_energy": "O 57%, Ti 40%"}, {"frequency_cm-1": 317, "symmetry": "B1", "relative_intensity": null, "raman_active": true, "kinetic_energy": "O 99%"}, {"frequency_cm-1": 326, "symmetry": "B2", "relative_intensity": null, "raman_active": true, "kinetic_energy": "O 100%"}, {"frequency_cm-1": 328, "symmetry": "E (⊥ c)", "relative_intensity": 0, "raman_active": true, "kinetic_energy": "O 98%"}, {"frequency_cm-1": 338, "symmetry": "A1 (∥ c)", "relative_intensity": 13, "raman_active": true, "kinetic_energy": "O 61%, Ti 36%"}, {"frequency_cm-1": 341, "symmetry": "E (⊥ c)", "relative_intensity": 0, "raman_active": true, "kinetic_energy": "O 94%"}, {"frequency_cm-1": 347, "symmetry": "A2", "relative_intensity": null, "raman_active": false, "kinetic_energy": "O 100%"}, {"frequency_cm-1": 347, "symmetry": "B2", "relative_intensity": null, "raman_active": true, "kinetic_energy": "O 100%"}, {"frequency_cm-1": 347, "symmetry": "A2", "relative_intensity": null, "raman_active": false, "kinetic_energy": "O 100%"}, {"frequency_cm-1": 349, "symmetry": "B1", "relative_intensity": null, "raman_active": true, "kinetic_energy": "O 80%, Ti 19%"}, {"frequency_cm-1": 355, "symmetry": "B1", "relative_intensity": null, "raman_active": true, "kinetic_energy": "O 82%, Ti 17%"}, {"frequency_cm-1": 359, "symmetry": "B1", "relative_intensity": null, "raman_active": true, "kinetic_energy": "O 97%", "motion": "stretches Ti–O"}, {"frequency_cm-1": 365, "symmetry": "A1 (∥ c)", "relative_intensity": 0, "raman_active": true, "kinetic_energy": "O 71%, Ti 27%"}, {"frequency_cm-1": 382, "symmetry": "E (⊥ c)", "relative_intensity": 0, "raman_active": true, "kinetic_energy": "Ti 83%"}, {"frequency_cm-1": 389, "symmetry": "E (⊥ c)", "relative_intensity": 0, "raman_active": true, "kinetic_energy": "O 84%, Ti 16%"}, {"frequency_cm-1": 394, "symmetry": "E (⊥ c)", "relative_intensity": 0, "raman_active": true, "kinetic_energy": "O 78%, Ti 21%"}, {"frequency_cm-1": 410, "symmetry": "E (⊥ c)", "relative_intensity": 0, "raman_active": true, "kinetic_energy": "O 90%"}, {"frequency_cm-1": 421, "symmetry": "E (⊥ c)", "relative_intensity": 0, "raman_active": true, "kinetic_energy": "O 90%"}, {"frequency_cm-1": 425, "symmetry": "E (⊥ c)", "relative_intensity": 0, "raman_active": true, "kinetic_energy": "O 92%"}, {"frequency_cm-1": 430, "symmetry": "B1", "relative_intensity": null, "raman_active": true, "kinetic_energy": "O 95%", "motion": "stretches Ti–O"}, {"frequency_cm-1": 432, "symmetry": "B2", "relative_intensity": null, "raman_active": true, "kinetic_energy": "O 100%"}, {"frequency_cm-1": 435, "symmetry": "E (⊥ c)", "relative_intensity": 0, "raman_active": true, "kinetic_energy": "Ti 58%, O 38%"}, {"frequency_cm-1": 453, "symmetry": "E (⊥ c)", "relative_intensity": 0, "raman_active": true, "kinetic_energy": "O 95%", "motion": "stretches Ti–O"}, {"frequency_cm-1": 466, "symmetry": "A1 (∥ c)", "relative_intensity": 0, "raman_active": true, "kinetic_energy": "O 92%", "motion": "stretches Ti–O"}, {"frequency_cm-1": 471, "symmetry": "B2", "relative_intensity": null, "raman_active": true, "kinetic_energy": "O 100%"}, {"frequency_cm-1": 480, "symmetry": "A1 (∥ c)", "relative_intensity": 0, "raman_active": true, "kinetic_energy": "O 83%, Ti 16%"}, {"frequency_cm-1": 495, "symmetry": "A1 (∥ c)", "relative_intensity": 0, "raman_active": true, "kinetic_energy": "O 82%, Ti 18%", "motion": "stretches Ti–O"}, {"frequency_cm-1": 496, "symmetry": "E (⊥ c)", "relative_intensity": 0, "raman_active": true, "kinetic_energy": "O 67%, Ti 31%"}, {"frequency_cm-1": 500, "symmetry": "E (⊥ c)", "relative_intensity": 10, "raman_active": true, "kinetic_energy": "O 93%", "motion": "stretches Ti–O"}, {"frequency_cm-1": 506, "symmetry": "E (⊥ c)", "relative_intensity": 0, "raman_active": true, "kinetic_energy": "O 62%, Ti 37%"}, {"frequency_cm-1": 526, "symmetry": "A1 (∥ c)", "relative_intensity": 0, "raman_active": true, "kinetic_energy": "O 76%, Ti 24%", "motion": "stretches Ti–O"}, {"frequency_cm-1": 537, "symmetry": "B1", "relative_intensity": null, "raman_active": true, "kinetic_energy": "O 80%, Ti 19%", "motion": "stretches Ti–O"}, {"frequency_cm-1": 544, "symmetry": "A1 (∥ c)", "relative_intensity": 11, "raman_active": true, "kinetic_energy": "O 94%", "motion": "stretches Ti–O"}, {"frequency_cm-1": 563, "symmetry": "A1 (∥ c)", "relative_intensity": 0, "raman_active": true, "kinetic_energy": "O 78%, Ti 22%", "motion": "stretches Ti–O"}, {"frequency_cm-1": 582, "symmetry": "B1", "relative_intensity": null, "raman_active": true, "kinetic_energy": "O 80%, Ti 20%", "motion": "stretches Ti–O"}, {"frequency_cm-1": 698, "symmetry": "A1 (∥ c)", "relative_intensity": 0, "raman_active": true, "kinetic_energy": "O 96%", "motion": "stretches Ti–O"}, {"frequency_cm-1": 705, "symmetry": "A1 (∥ c)", "relative_intensity": 0, "raman_active": true, "kinetic_energy": "O 97%", "motion": "stretches Ti–O"}, {"frequency_cm-1": 721, "symmetry": "B1", "relative_intensity": null, "raman_active": true, "kinetic_energy": "O 92%", "motion": "stretches Ti–O"}, {"frequency_cm-1": 735, "symmetry": "A1 (∥ c)", "relative_intensity": 0, "raman_active": true, "kinetic_energy": "O 96%", "motion": "stretches Ti–O"}, {"frequency_cm-1": 753, "symmetry": "B1", "relative_intensity": null, "raman_active": true, "kinetic_energy": "O 95%", "motion": "stretches Ti–O"}, {"frequency_cm-1": 759, "symmetry": "A1 (∥ c)", "relative_intensity": 0, "raman_active": true, "kinetic_energy": "O 84%, Ti 16%", "motion": "stretches Ti–O"}, {"frequency_cm-1": 802, "symmetry": "A1 (∥ c)", "relative_intensity": 0, "raman_active": true, "kinetic_energy": "O 98%", "motion": "stretches Ti–O"}]}}, "structure": {"cell": {"a": 8.004, "c": 16.408}, "sites": [["Ba", "8c", 0.2456, 0.2456, 0], ["Ba", "8c", 0.2483, 0.2483, 0.2525], ["Hf", "2a", 0, 0, 0.6262], ["Ti", "2a", 0, 0, 0.1311], ["Ti", "2a", 0, 0, 0.3797], ["Ti", "2a", 0, 0, 0.877], ["Ti", "4b", 0, 0.5, 0.1319], ["Ti", "4b", 0, 0.5, 0.3809], ["O", "2a", 0, 0, 0.2435], ["O", "2a", 0, 0, 0.4927], ["O", "2a", 0, 0, 0.7496], ["O", "2a", 0, 0, 0.9913], ["O", "4b", 0, 0.5, 0.2432], ["O", "4b", 0, 0.5, 0.4914], ["O", "8d", 0.2488, 0, 0.3715], ["O", "8d", 0.2488, 0, 0.1221], ["O", "8d", 0.2513, 0, 0.8718], ["O", "8d", 0.2582, 0, 0.6202]], "relaxed_in": "r²SCAN", "starting_structure": "an ordered model of a disordered alloy, made by putting other elements into a structure from the Materials Project or the Crystallography Open Database and relaxing it with the learned potential PET-OMat"}, "ground_state": {"method": "r²SCAN", "program": "dft", "energy_above_hull_meV_per_atom": 6, "magnetic_order": "none"}, "notes_on_the_results": {"notes": ["The mode at 179i cm⁻¹ would give the strongest line if its frequency were real. No line or strength counts as a value, since the structure is unstable.", "The Born charges, as means over directions and each element's atoms, are 2.75 for Ba, 6.42 for Hf, 6.31 for Ti and −3.02 for O. A line's dipole needn't follow from the mean Born charges, since their principal values run from −5.46 to −1.84 for O.", "An imaginary frequency means that in r²SCAN the crystal would distort along that vibration. Moving the atoms along the vibration at 179i cm⁻¹ would lower the space group to Cm, or further, depending on how its components are combined."]}, "run_times": {"this_property": ["r²SCAN DFPT Γ-point phonons, permittivity and Born charges with their ground state (40 atoms, 32 k-points, further k-points of its own for the field's response): 4.1 min on 16 vCPUs (AMD EPYC)."]}}